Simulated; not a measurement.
{"formula": "Ag2TaNbO6", "space_group": "P4/mmm", "property": "orbital make-up of the electronic states", "method": {"name": "r²SCAN, with Löwdin's projections of the states", "program": "our DFT code", "known_error": "In our tests on 61 crystals, our DFT code and VASP agreed within 0.05 eV on a centre and 1 point on a share nine times in ten, but another choice of orbitals often changes a share by 10 to 60% of itself, and typically moves a centre by 0.1 eV, or by 0.3 for an early metal's d and 0.7 for a metal's p."}, "notes": ["Our DFT code projects the states on free atoms' orbitals, made orthogonal by Löwdin's method, and our own script averages over energy, so counts and shares are approximate.", "A shell's centre is the mean energy of the middle 80% of its filled states, over all its element's atoms, and its marks are the means around their 10% and 90% points. Its count includes its share of the bonds, so a formally empty shell has one too.", "What a shell has below the lowest energy that is counted, as in the 2s bands of N, O and F, is left out, so its count can be short.", "Energies are from the valence-band top, and states are counted down to −12 eV. A shell may have gaps between its marks, so its centre is a mean and needn't be a level. Weight in a distant band can pull a mark far out, and the centre too.", "The shares of the highest filled and the lowest empty state are means over any states that are degenerate with them. Those within 0.3 eV can differ, since a flatter band nearby can outweigh that state.", "The rest of the states lies in shells that aren't named, such as most elements' outer s, or in no orbital, as between the atoms. Most metals' empty p shells aren't projected on, so their neighbours' counts and shares take in part of that weight.", "These states are calculated without spin–orbit coupling, which would split Ta 5d.", "The remaining notes are on the crystal's structure and ground state.", "r²SCAN puts Cu's and Ag's filled d levels too high, so such a compound's gap is typically 0.8 to 1.5 eV too narrow, and can close."], "caution": "The crystal's structure or ground state is in some doubt; see the notes after the results.", "values": {"filled_shells": {"Ag 4d": {"electrons_per_atom": 9.9, "centre_eV": -1.33, "lower_mark_eV": -2.8, "upper_mark_eV": -0.4}, "Ta 5d": {"electrons_per_atom": 2.3, "centre_eV": -4.34, "lower_mark_eV": -5.7, "upper_mark_eV": -2.0}, "Nb 4d": {"electrons_per_atom": 2.5, "centre_eV": -4.31, "lower_mark_eV": -5.7, "upper_mark_eV": -1.9}, "O 2p": {"electrons_per_atom": 4.9, "centre_eV": -2.78, "lower_mark_eV": -5.2, "upper_mark_eV": -0.4}}, "shares_within_0.3_eV_of_the_valence_band_top_percent": {"O 2p": 62, "Ag 4d": 37, "the rest": 1}, "shares_within_0.3_eV_of_the_conduction_band_bottom_percent": {"Nb 4d": 89, "O 2p": 4, "Ta 5d": 4, "Ag 4d": 2, "the rest": 1}, "shares_of_the_highest_filled_state_percent": {"O 2p": 79, "Ag 4d": 21}, "shares_of_the_lowest_empty_state_percent": {"Nb 4d": 97, "Ag 4d": 2, "Ta 5d": 1}}, "structure": {"cell": {"a": 3.959, "c": 7.919}, "sites": [["Ag", "2g", 0, 0, 0.2511], ["Ta", "1c", 0.5, 0.5, 0], ["Nb", "1d", 0.5, 0.5, 0.5], ["O", "2e", 0, 0.5, 0.5], ["O", "2f", 0, 0.5, 0], ["O", "2h", 0.5, 0.5, 0.2499]], "relaxed_in": "r²SCAN", "starting_structure": "a calculated one from the Materials Project"}, "ground_state": {"method": "r²SCAN", "program": "our DFT code", "energy_above_hull_meV_per_atom": 31, "magnetic_order": "none"}, "notes_on_the_results": {"notes": ["The remaining notes are on the crystal's structure and ground state.", "Another structure of this formula, one from the Materials Project in space group P2_12_12, lies 21 meV per atom below the crystal."]}, "run_times": {"this_property": ["Our DFT code, r²SCAN single point with density of states (10 atoms, 196 k-points, 1,372-point k-mesh for the density of states): 8 s on 16 vCPUs (AMD EPYC)."]}}